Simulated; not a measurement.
{"property": "migration barrier of a dopant or an impurity", "host": "Ti", "host_structure": "hcp", "guest": "O", "defect": "interstitial O", "definition": "The highest point of the lowest path that was found on which the guest can travel without end in at least one direction, counted from the defect's lowest form (a form is a relaxed local minimum). As for diffusion in equilibrium, the path needn't pass through that form, though a guest that starts there has to get out of it first. The guest may take a host atom's site while that atom stays beside it (within 3.3 Å for the lowest form, unless the path has a lower one, and about 4.7 Å on the way). It leaves out the energy to form the defect, and any trapping at others.", "method": "Plane-wave PAW DFT in our DFT code, on the host's r²SCAN lattice, with the supercell fixed and all atoms free. Forms were relaxed from many starts and joined by climbing-image elastic bands, in r²SCAN at 420 eV, in 96 sites with 2×2×2 k-points. In all it took 28 relaxations and 23 bands in r²SCAN. r²SCAN's barrier is from single points on the deciding structures, at 520 eV with 4×4×3 k-points. It has no spin polarisation. There is no zero-point, thermal, spin–orbit or added dispersion term.", "known_errors": "r²SCAN missed 13 measured barriers of H, C, N and O in elemental metals by 0.18 eV on average (at worst 0.60 too high). No compound was checked. The search can miss a lower form or path. A second one, with other random starts and twice the effort, moved 3 of 97 barriers by over 0.1 eV. VASP, on the same structures, came within 0.02 eV of 18 r²SCAN barriers of closed-shell defects in hosts with a gap, on average, and 0.11 at worst.", "migration_barrier_eV": {"r2SCAN": 2.25}, "r2SCAN_barrier_is_for_travel": "in all three dimensions", "directions": {"about": "These are r²SCAN's as relaxed, and those by extent count from form A. Directions and planes are in the conventional cell, and stand for their equivalents, which together may span more dimensions than one path does. All but the lowest had a lighter search, and so are upper bounds.", "r2SCAN_barriers_by_extent_of_travel_eV": {"in all three dimensions": 2.19}}, "path": {"about": "Structures and energies here are r²SCAN's as relaxed, before the final single points, and energies count from form A. A letter stands for all of a form's copies by symmetry, and a hop may be taken either way. Up to five of the lowest forms are listed, with those on the path. Other atoms than those named may lie well off their sites.", "forms": {"A": {"r2SCAN_energy_eV": 0.0, "is": "O between the sites. Nearest to the guest are 6 Ti at 2.07 Å."}, "B": {"r2SCAN_energy_eV": 1.23, "is": "O between the sites. Nearest to the guest are 3 Ti at 1.91 Å and 2 Ti at 2.19 Å."}, "C": {"r2SCAN_energy_eV": 2.02, "is": "O between the sites. Nearest to the guest are 6 Ti at 1.98 to 2.16 Å."}}, "hops": [{"hop": 1, "between": ["B", "A"], "largest_moves": "O by 2.0 Å", "r2SCAN_energies_along_it_eV": [1.23, 1.36, 1.86, 2.19, 1.63, 0.33, 0.0], "is_the_highest": true}], "a_sequence_of_hops_that_repeats": [1, 1], "at_the_highest_saddle": "Nearest to the guest are 3 Ti at 1.89 to 1.93 Å."}, "r2SCAN_as_relaxed_by_sites_in_the_supercell_eV": {"96": 2.19}, "structures": {"about": "The cells are the host's r²SCAN ones. The atoms are those within 4.5 Å of the guest, in Å from it, as r²SCAN relaxed them. The saddle needn't lie beside the lowest form.", "space_group": "P6_3/mmc (194)", "conventional_cell_ang": [[2.935, 0.0, 0.0], [-1.468, 2.542, 0.0], [0.0, 0.0, 4.639]], "supercell_ang": [[11.742, 0.0, 0.0], [-5.871, 10.168, 0.0], [0.0, 0.0, 13.918]], "lowest_form": ["O 0.00 0.00 0.00", "Ti 0.00 -1.69 1.19", "Ti -1.46 0.85 1.20", "Ti -1.47 -0.84 -1.20", "Ti 1.46 -0.84 -1.20", "Ti 1.47 0.85 1.19", "Ti 0.00 1.70 -1.20", "Ti -2.95 -1.70 1.19", "Ti 0.00 -3.41 -1.19", "Ti 2.95 -1.70 1.19", "Ti -2.95 1.71 -1.19", "Ti 0.00 3.41 1.19", "Ti 2.95 1.71 -1.19", "Ti 1.48 -0.85 3.47", "Ti -1.48 0.85 -3.47", "Ti -1.48 -0.85 3.48", "Ti 0.00 -1.71 -3.48", "Ti 0.00 1.71 3.48", "Ti 1.48 0.86 -3.48"], "highest_saddle": ["O 0.00 0.00 0.00", "Ti -0.71 -1.58 0.75", "Ti 1.02 1.40 0.75", "Ti -0.75 0.43 -1.73", "Ti -2.03 1.17 0.71", "Ti 2.30 -1.33 0.75", "Ti 0.88 -2.25 -1.64", "Ti 2.39 0.37 -1.64", "Ti -0.60 0.35 3.15", "Ti -2.18 -2.22 -1.62", "Ti 0.84 3.00 -1.62", "Ti 0.83 -2.20 3.08", "Ti 2.32 0.38 3.08", "Ti -3.57 -1.34 0.73", "Ti -0.62 3.76 0.73", "Ti -3.57 0.39 -1.62", "Ti -2.13 2.90 -1.62", "Ti 0.87 -3.90 0.73", "Ti 3.81 1.19 0.73", "Ti 0.84 1.23 -3.89", "Ti -0.65 -1.35 -3.89", "Ti -2.12 -2.17 3.10", "Ti 0.82 2.93 3.10"]}, "warnings_in_any_run_including_those_set_aside": {"cutoff_below_recommended": "The cutoff of 420 eV is below the recommended 500 eV.", "neb_end_point": "The first end point is at least 2.013 eV higher than another geometry on the same side of the energy maximum, so the barrier from this end point is underestimated."}, "run_times": ["a stretch of the search, which is many r²SCAN relaxations and elastic bands, in our DFT code, 5 runs (97 atoms): 2,543 to 7,657 s each on 16 vCPUs (AMD EPYC).", "r²SCAN single point, at the higher cutoff and on the finer mesh, in our DFT code, 3 runs (97 atoms): 259 to 279 s each on 16 vCPUs (AMD EPYC)."]}